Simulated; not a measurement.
{"property": "how strain changes a hop's barrier", "host": "bixbyite In2O3", "formula": "In2O3", "defect": "an interstitial Br", "symbol": "Br_i", "method": "Plane-wave PAW DFT, in a supercell of 160 sites with one k-point away from Γ, Gaussian smearing of 0.01 eV and no symmetry, at 0 K and without vibrations, dispersion or spin–orbit coupling. The starts are the lowest form and the highest saddle of the lowest path for long-range travel that a search with elastic bands had found in r²SCAN, without strain and with an older build. r²SCAN relaxed the atoms to 0.005 eV/Å without strain, and to 0.01 at each strain of the series. The saddle, to twice those forces, came from a minimum-mode search that tested its curvature and order once but not its ends, and was mostly followed by relaxations across that mode and our own Newton steps along it. HSE06 and PBEsol each moved the atoms again, without strain. Each method has its own lattice and elastic constants, and its cutoff's middle is 570 eV in r²SCAN, 510 eV in HSE06 and 510 eV in PBEsol. Each relaxed cell was searched for lower electronic states. A strained one starts from the unstrained structure and magnetic order, so another form may come lower under strain. Dipoles come from the stress less the perfect supercell's, averaged over the defect's own symmetry. Charged formation energies have Kumagai and Oba's correction, with r²SCAN's static permittivity and its slope in the strain. Their dipoles take the band edge's own slope, in place of the program's estimated offset. A barrier is a plain difference of energies.", "known_error": "This kind missed its check against measurements. The main methods missed five measured migration volumes, all small, by 93% of their mean size on average. Only one was in a host with a gap, germanium, where r²SCAN has the right sign but over twice the size. No saddle's anisotropy was checked. A migration volume can depend on the supercell's size, mostly in oxides and Ge. In r²SCAN a larger supercell changed 13 of 77 migration volumes by over 10% and 0.5 Å³, with a median of 19% among those. Ten of them were among the 32 in oxides, and two among the five in Ge.", "definitions": "Strain and stress are positive in tension. The conventional cell's a lies along x and its b in the plane of x and y, and tensors are listed as xx, yy, zz, yz, xz and xy. The elastic dipole is minus the formation energy's slope in the strain, with the atoms' chemical potentials fixed. The relaxation volume is that energy's slope in the pressure, where 1 Å³ is 6.24 meV/GPa. It's the crystal's change of volume at a fixed number of sites. An atom's listed neighbours are only its nearest, and may leave out bonds that are over about a tenth longer. A charged defect's values depend on where its electrons go, and have the Fermi level tied to the valence band's top unless they name the conduction band. Where a strain splits either edge, dipoles and slopes take its mean. The barrier is the saddle's energy over the lowest form's, which needn't lie beside it, and leaves out the defect's formation. The migration dipole is the saddle's less the mean over the lowest form's orientations, and a positive migration volume means that pressure raises the barrier. Under biaxial strain the crystal is a film on the named plane with a free face, and under uniaxial stress a bar along the named direction with free sides, both by linear elasticity. Slopes are for the printed orientation under each equivalent plane or direction. The series takes at each sign the one that lowers the energy most, as if the defect could turn, and does so for the form and the saddle separately, so it gives the easiest copy of this hop, which needn't be enough for long-range travel. The barrier's slopes hold only while a strain splits the lowest form's orientations by less than kT.", "notes": ["In its lowest form the added Br has taken a site of O, and the atom between the sites is the O that it ousted.", "Another form lay within 0.15 eV of the lowest, and could fall below it under strain.", "This charge needn't be the stable one at a given Fermi level."], "host_crystal": {"space_group": "Ia-3", "a_b_c_Å": {"r²SCAN": [10.157, 10.157, 10.157], "HSE06": [10.139, 10.139, 10.139], "PBEsol": [10.161, 10.161, 10.161]}, "volume_per_atom_Å3": {"r²SCAN": 13.1, "HSE06": 13.03, "PBEsol": 13.11}, "bulk_modulus_GPa": {"r²SCAN": 169, "HSE06": 171, "PBEsol": 159}, "elastic_constants_in_r²SCAN_GPa": {"C11": 254, "C12": 127, "C44": 65}, "band_gap_eV": {"r²SCAN": 1.67, "HSE06": 2.64, "PBEsol": 1.04}, "gap_under_pressure_meV_per_GPa": {"r²SCAN": 33.7, "HSE06": 37.1, "PBEsol": 33.1}}, "lowest_form": {"charge": 1, "net_spin_μB": 0, "structure_in_r²SCAN": {"point_group_within_0.1_Å": "1", "in_words": "One Br has 4 In at 2.47 to 2.74 Å and 3 O at 2.78 to 2.90 Å, and lies 0.29 Å from a site of O, which in the perfect crystal has 4 neighbours at a mean 2.19 Å. One O lies between the sites, with 1 O at 1.48 Å and 2 In at 2.11 to 2.21 Å. The host's other largest moves are O by 0.50 Å, In by 0.48 Å, In by 0.38 Å and In by 0.38 Å.", "nearest_atoms_Å": ["Br -0.80 1.19 -0.12", "O 0.80 -1.19 0.12", "O -0.43 -2.00 -0.01", "In 0.83 0.10 1.79", "In 1.05 -2.67 -1.50", "In -1.78 -0.76 -1.26", "In -1.62 2.74 1.75", "In 1.22 2.73 -0.77", "O -2.62 1.01 -2.22", "O -0.19 3.94 0.58"]}, "Bader_charges_and_volumes_in_r²SCAN": "Br -0.53 e and 23.2 Å³; O -0.69 e and 11.4 Å³; the perfect host's In +1.96 e and 12.3 Å³; the perfect host's O -1.30 e and 13.6 Å³", "elastic_dipole_eV": {"r²SCAN": [24.6, 27.3, 26.1, 7.6, 0.2, 3.4], "HSE06": [24.9, 27.5, 26.3, 7.6, 0.1, 3.5], "PBEsol": [23.0, 25.3, 24.5, 7.0, 0.0, 3.2]}, "relaxation_volume_Å3": {"r²SCAN": 24.7, "HSE06": 24.6, "PBEsol": 24.4}, "relaxation_volume_with_the_Fermi_level_at_the_conduction_band_Å3": {"r²SCAN": 30.1, "HSE06": 30.5, "PBEsol": 29.7}}, "saddle": {"charge": 1, "net_spin_μB": 0, "structure_in_r²SCAN": {"point_group_within_0.1_Å": "1", "in_words": "One Br lies between the sites, with 1 O at 1.79 Å and 1 In at 2.48 Å. One O has 1 Br at 1.79 Å and 2 In at 2.10 to 2.11 Å, and lies 0.86 Å from a site of O, which in the perfect crystal has 4 neighbours at a mean 2.19 Å. The host's other largest moves are In by 0.60 Å, In by 0.44 Å, O by 0.33 Å and In by 0.31 Å.", "nearest_atoms_Å": ["O 0.86 -0.01 0.26", "Br -0.86 0.01 -0.26", "In 1.70 1.67 1.18", "In 1.81 -0.59 -1.53", "O -2.39 -1.75 -0.06", "In -1.06 -0.69 2.11", "In -0.77 2.23 -1.65"]}, "Bader_charges_and_volumes_in_r²SCAN": "Br +0.28 e and 19.0 Å³; O -0.99 e and 10.6 Å³", "elastic_dipole_eV": {"r²SCAN": [32.2, 23.0, 25.3, -2.4, -2.1, 3.3], "HSE06": [32.4, 23.2, 25.3, -2.4, -2.3, 3.2], "PBEsol": [29.8, 21.1, 23.3, -2.2, -2.0, 3.0]}, "relaxation_volume_Å3": {"r²SCAN": 25.4, "HSE06": 25.3, "PBEsol": 24.9}, "relaxation_volume_with_the_Fermi_level_at_the_conduction_band_Å3": {"r²SCAN": 30.8, "HSE06": 31.2, "PBEsol": 30.2}}, "hop": {"largest_moves_between_its_ends": "Br by (-0.1, 1.0, -0.5) Å and O by (0.0, -0.9, 0.5) Å", "barrier_eV": {"r²SCAN": 1.1, "HSE06": 1.19, "PBEsol": 0.83}, "migration_dipole_eV": {"r²SCAN": [6.2, -3.0, -0.8, -2.4, -2.1, 3.3], "HSE06": [6.1, -3.0, -1.0, -2.4, -2.3, 3.2], "PBEsol": [5.5, -3.2, -1.0, -2.2, -2.0, 3.0]}, "migration_volume_Å3": {"r²SCAN": 0.8, "HSE06": 0.7, "PBEsol": 0.4}, "slopes_of_the_barrier": {"meV_per_%_of_biaxial_strain": {"(0 0 1)": {"r²SCAN": -39, "HSE06": -40, "PBEsol": -33}, "(0 1 0)": {"r²SCAN": -85, "HSE06": -82, "PBEsol": -77}, "(1 0 0)": {"r²SCAN": 100, "HSE06": 100, "PBEsol": 97}}, "meV_per_%_of_strain_under_uniaxial_stress": {"[1 1 0], [1 0 -1]": {"r²SCAN": -57, "HSE06": -57, "PBEsol": -51}, "[1 -1 0]": {"r²SCAN": 30, "HSE06": 29, "PBEsol": 29}, "[1 0 1]": {"r²SCAN": -1, "HSE06": 3, "PBEsol": 0}, "[0 1 -1]": {"r²SCAN": 3, "HSE06": 2, "PBEsol": 4}, "[0 1 1]": {"r²SCAN": 65, "HSE06": 65, "PBEsol": 61}}}, "classical_rates_with_an_assumed_prefactor_of_1e13_per_s": {"at_400_°C": {"log10_of_hops_per_s": {"r²SCAN": 4.7, "HSE06": 4.1, "PBEsol": 6.8}, "factor_at_1_GPa_of_pressure": {"r²SCAN": 0.92, "HSE06": 0.93, "PBEsol": 0.95}, "range_of_the_methods_in_decades": 2.7}}}, "agreement_of_the_methods": "Each of the defect's volumes and slopes has 3 methods. Of the 11 that aren't close to zero, they agree on every sign, and their range is a median 3% of the largest size.", "series_in_r²SCAN": {"hydrostatic_pressure": {"volume_change_%": [-1.5, 0.0, 1.5], "pressure_GPa": [2.63, 0.0, -2.44], "lowest_form": {"mean_distance_from_Br_to_its_4_nearest_In_Å": [2.587, 2.598, 2.61]}, "saddle": {"mean_distance_from_Br_to_its_1_nearest_O_Å": [1.79, 1.793, 1.796]}, "barrier_eV": [1.116, 1.104, 1.092]}, "biaxial_strain_on_(0 0 1)_unless_another_is_named": {"strain_%": [-2.0, -1.0, 0.0, 1.0, 2.0], "stress_GPa": [-5.35, -2.6, 0.0, 2.47, 4.81], "volume_change_per_unit_strain": 1.0, "lowest_form": {"plane": ["(0 1 0)", "(0 1 0)", null, "(1 0 0)", "(1 0 0)"], "mean_distance_from_Br_to_its_4_nearest_In_Å": [2.586, 2.592, 2.598, 2.607, 2.617]}, "saddle": {"plane": ["(1 0 0)", "(1 0 0)", null, "(0 1 0)", "(0 1 0)"], "mean_distance_from_Br_to_its_1_nearest_O_Å": [1.786, 1.79, 1.793, 1.796, 1.799]}, "barrier_eV": [0.941, 1.026, 1.104, 1.053, 1.013]}, "uniaxial_stress_along_[1 1 0]_unless_another_is_named": {"strain_%": [-1.0, 0.0, 1.0], "stress_GPa": [-1.76, 0.0, 1.7], "volume_change_per_unit_strain": 0.34, "lowest_form": {"direction": ["[0 1 -1]", null, "[0 1 1]"], "mean_distance_from_Br_to_its_4_nearest_In_Å": [2.599, 2.598, 2.604]}, "saddle": {"direction": ["[0 1 1]", null, "[1 0 -1]"], "mean_distance_from_Br_to_its_1_nearest_O_Å": [1.791, 1.793, 1.788]}, "barrier_eV": [1.129, 1.104, 1.153]}}, "run_times": ["r²SCAN relaxation and search for lower states of the perfect supercell, in the DFT code (160 atoms): 91 s on 16 vCPUs (AMD EPYC).", "r²SCAN relaxation and search for lower states, in the DFT code (161 atoms): 107 s on 16 vCPUs (AMD EPYC).", "r²SCAN relaxations and searches for lower states under strain of the perfect supercell, in the DFT code, 6 runs (160 atoms): 135 to 301 s each on 16 vCPUs (AMD EPYC).", "r²SCAN relaxations and searches for lower states under strain, in the DFT code (161 atoms): 1,369 s on 16 vCPUs (Intel Xeon).", "r²SCAN saddle search and search for lower states, in the DFT code (161 atoms): 1,343 s on 16 vCPUs (Intel Xeon).", "r²SCAN saddle searches and searches for lower states under strain, in the DFT code (161 atoms): 1,521 s on 16 vCPUs (Intel Xeon).", "HSE06 relaxation and search for lower states of the perfect supercell, in the DFT code (160 atoms): 33 s on one H200.", "HSE06 relaxation and search for lower states, in the DFT code (161 atoms): 34 s on one H100.", "HSE06 saddle search and search for lower states, in the DFT code (161 atoms): 36 s on one H100.", "PBEsol relaxation and search for lower states of the perfect supercell, in the DFT code (160 atoms): 94 s on 8 vCPUs (AMD EPYC).", "PBEsol relaxation and search for lower states, in the DFT code (161 atoms): 163 s on 8 vCPUs (Intel Xeon).", "PBEsol saddle search and search for lower states, in the DFT code (161 atoms): 252 s on 8 vCPUs (Intel Xeon)."]}